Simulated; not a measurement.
{"formula": "Sn2P2Se6", "space_group": "P2_1/c", "property": "relaxed structure and ground state", "method": {"name": "rev-vdW-DF2", "program": "VASP 6.6.1", "in_general": "The crystal is relaxed with density functional theory in VASP, a plane-wave PAW code, using rev-vdW-DF2, a nonlocal van der Waals functional, with spin. DFT starts from a learned potential's guess (PET-MAD or PET-OMat) where that lies near the starting structure, and from the starting structure too where the guess goes far. A few collinear magnetic orders are tried wherever a moment survives, and the relaxation keeps the starting symmetry unless such an order lowers it. All this is at 0 K, for perfectly ordered crystals, without zero-point energy, spin–orbit coupling or a Hubbard U. VASP gives the energies, forces and stresses, and our own optimiser moves the atoms and the cell, with the stress corrected for the finite cutoff."}, "notes": ["Its formula, as written here, counts as 2 formula units."], "values": {"volume_Å3_per_atom": 25.31, "density_g_per_cm3": 5.07, "formation_energy_eV_per_atom": -0.251, "band_gap_eV": 1.13, "least_direct_gap_eV": 1.29, "magnetic_order": "none"}, "structure": {"cell": {"a": 6.907, "b": 7.632, "c": 11.678, "beta": 124.69}, "sites": [["Sn", "4e", 0.2173, 0.1159, 0.2533], ["P", "4e", 0.127, 0.6081, 0.0652], ["Se", "4e", 0.1098, 0.1881, 0.9435], ["Se", "4e", 0.283, 0.705, 0.9543], ["Se", "4e", 0.387, 0.0092, 0.7726]], "relaxed_in": "rev-vdW-DF2", "starting_structure": "a measured one from the Crystallography Open Database", "before_relaxation": {"space_group": "P2_1/c", "cell": {"a": 6.81, "b": 7.679, "c": 11.706, "beta": 124.47}, "sites": [["Sn", "4e", 0.2158, 0.1251, 0.254], ["P", "4e", 0.1249, 0.6062, 0.0649], ["Se", "4e", 0.1083, 0.1916, 0.944], ["Se", "4e", 0.2862, 0.6979, 0.9585], ["Se", "4e", 0.3787, 0.0075, 0.7693]]}}, "measured": ["Measured at an unlisted temperature: a = 6.810 Å, b = 7.679 Å, c = 11.706 Å and β = 124.47° (Soviet Physics, Crystallography 33, 761, 1988; COD 1540830). The relaxed volume is 0.3% larger. In the measured cell, the relaxed fractional coordinates put every atom within 0.08 Å of its measured place."], "notes_on_the_results": {"notes": ["Relaxed Sn₂P₂Se₆ (its formula unit is taken as SnPSe₃): space group P2_1/c, 20 atoms in the primitive cell, 25.31 Å³ per atom, 5.07 g/cm³", "Neighbours: Sn has 8 Se at 3.05 to 3.30 Å. P has 3 Se (2 at 2.22 and 1 at 2.23 Å) and 1 P at 2.25 Å. Se1 has 1 P at 2.22 Å and 3 Sn (1 at 3.10, 1 at 3.14 and 1 at 3.30 Å). Se2 has 1 P at 2.23 Å and 3 Sn (1 at 3.19, 1 at 3.24 and 1 at 3.26 Å). Se3 has 1 P at 2.22 Å and 2 Sn at 3.05 and 3.07 Å.", "DFT ends in this structure from the starting structure.", "Formation energy: −0.251 eV per atom, from grey Sn (space group Fd-3m), black P (space group Cmce; measured enthalpies usually start from red P or else from white P, which lies higher) and trigonal Se (space group P3_121).", "Magnetism: no moments survive from a start with parallel spins.", "Band gap (rev-vdW-DF2): 1.13 eV, indirect, from a point near k = (0, 0.33, 0) to a point near k = (0.38, 0, −0.64). The least direct gap is 1.29 eV, at a point near k = (0.42, 0, −0.65). Here k is in the reciprocal axes of the conventional cell."]}, "run_times": {"this_calculation": ["VASP, rev-vdW-DF2 single point, 2 runs (20 atoms, 12 k-points, spin-polarised, light settings): 69 to 76 s each on 32 vCPUs (AMD EPYC).", "The learned potential PET-OMat, finite-difference Hessian to precondition DFT's relaxation, 5 runs (20 atoms): 11 s each on 4 vCPUs (AMD EPYC), summing to 55 s.", "VASP, rev-vdW-DF2 relaxation, 5 runs (20 atoms): from 2.4 min (8 k-points, 4 steps) to 9.2 min (48 k-points, 7 steps) on 32 vCPUs, summing to 28 min.", "VASP, rev-vdW-DF2 single point with band energies (20 atoms, 24 k-points, bands at 148 k-points): 7.8 min on 32 vCPUs (Intel Xeon).", "Together these used 21 vCPU-hours."]}}